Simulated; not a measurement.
{"formula": "Ca4RhPd2", "space_group": "R-3m", "property": "orbital make-up of the electronic states", "method": {"name": "r²SCAN, with Löwdin's projections of the states", "program": "our DFT code", "known_error": "In our tests on 61 crystals, our DFT code and VASP agreed within 0.05 eV on a centre and 1 point on a share nine times in ten, but another choice of orbitals often changes a share by 10 to 60% of itself, and typically moves a centre by 0.1 eV, or by 0.3 for an early metal's d and 0.7 for a metal's p."}, "notes": ["Our DFT code projects the states on free atoms' orbitals, made orthogonal by Löwdin's method, and our own script averages over energy, so counts and shares are approximate.", "A shell's centre is the mean energy of the middle 80% of its filled states, over all its element's atoms, and its marks are the means around their 10% and 90% points. Its count includes its share of the bonds, so a formally empty shell has one too.", "Energies are from the Fermi level, and states are counted down to −12 eV. A shell may have gaps between its marks, so its centre is a mean and needn't be a level. Weight in a distant band can pull a mark far out, and the centre too.", "Densities of states are of both spins, and are converged to about 5%, except beside narrow peaks and in dips. Those at the Fermi level are averaged over about 0.1 eV, so beside a steep edge they take in its tail.", "The rest of the states lies in shells that aren't named, such as most elements' outer s, or in no orbital, as between the atoms. Most metals' empty p shells aren't projected on, so their neighbours' counts and shares take in part of that weight.", "The empty d shell of Ca is projected on for the shares, and not for the counts.", "The d shell of Ca is wide enough to take in part of the neighbours' states, so its weight at the Fermi level can be too high."], "structure": {"cell": {"a": 4.93, "c": 24.09}, "sites": [["Ca", "6c", 0, 0, 0.1225], ["Ca", "6c", 0, 0, 0.3731], ["Rh", "3a", 0, 0, 0], ["Pd", "6c", 0, 0, 0.2519]], "relaxed_in": "r²SCAN", "starting_structure": "a calculated one from the Alexandria database"}, "values": {"filled_shells": {"Rh 4d": {"electrons_per_atom": 9.0, "centre_eV": -1.46, "lower_mark_eV": -2.6, "upper_mark_eV": -1.0}, "Pd 4d": {"electrons_per_atom": 9.7, "centre_eV": -2.83, "lower_mark_eV": -3.1, "upper_mark_eV": -2.3}}, "states_at_the_fermi_level_per_eV_per_atom": 0.31, "mean_states_per_eV_per_atom_in_ranges_from_the_fermi_level": {"−1.5 to 0 eV": 0.96, "−0.3 to 0 eV": 0.33, "0 to 0.3 eV": 0.33, "0 to 1.5 eV": 0.51}, "shares_at_the_fermi_level_percent": {"Ca 3d": 42, "Rh 4d": 15, "Pd 4d": 3, "the rest": 39}, "states_at_the_fermi_level_per_eV_per_atom_of_its_element": {"Ca 3d": 0.23, "Rh 4d": 0.34, "Pd 4d": 0.036}}, "ground_state": {"method": "r²SCAN", "program": "our DFT code", "energy_above_hull_meV_per_atom": 56, "magnetic_order": "none"}, "notes_on_the_results": {"notes": ["Within 1.5 eV of the Fermi level the density of states, per eV and atom and averaged over about 0.1 eV, is highest (2.47) at −1.35 eV. It stays above half of that from −1.68 to −1.07 eV, which reaches beyond those 1.5 eV. Within 1.5 eV of the Fermi level it is lowest (0.30) at +0.10 eV."]}, "run_times": {"this_property": ["Our DFT code, r²SCAN single point with density of states, 2 runs (7 atoms, 9×9×9 k-mesh, 16×16×16 k-mesh for the density of states): 21 to 22 s each on 16 vCPUs (AMD EPYC).", "Of these, the runs added for the analysis of the shells (methods run: r²SCAN) used 5.6 vCPU-minutes.", "Of these, the runs added for the analysis of the Fermi level (methods run: r²SCAN) used 5.9 vCPU-minutes.", "A calculation may also rest on runs that weren't added for it."]}}